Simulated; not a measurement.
{"material": "amorphous AlPrO₃ on GaN", "family": "amorphous insulators on GaN and silicon carbide", "design": {"channel": "GaN", "host": "Al", "guest": "Pr", "share": 0.5, "nitrogen": 0}, "what": "one periodic stack of amorphous AlPrO₃ and GaN(0001), with two interfaces", "formula": "Al22Ga120Pr22H18N120O75", "method": "Quenched from the melt with the learned potential PET-MAD, and partly relaxed in r²SCAN (our DFT code) with the channel's inner planes held. The barriers use this stack's line-up, HSE06 edges for the channel, and dielectric-dependent PBE0 edges for the vibrating glass. The channel is two mirrored halves, whose backs are capped with hydrogen and face each other across a gap.", "check_against_measurements": {"summary": "Barriers for holes were compared with 18 photoemission values from three groups, mostly of simple oxides on GaN. A change of insulator within one group's values was 0.63 eV off, against 1.03 eV for predicting no change, but among the metal oxides alone it was hardly better than predicting no change. Barriers for electrons failed the same check (1.6 eV off, no better than no change), and oxynitrides, the interface's own dipole and the other properties are unchecked.", "properties": {"barrier for holes": {"bar": "missed, with an error in a change of 0.63 eV, where 0.5 was allowed and predicting no change gives 1.03", "least_change_taken_as_resolved": "0.65 eV"}}, "failed": {"barrier for electrons": "an error in a change of 1.63 eV, against a bar of 0.50 and 1.60 for predicting no change"}}, "known_limit": "Against 12 measured cases on GaN and SiC, ten of this method's conduction edges were within about 0.8 eV, as often high as low. MgO's was about 3 eV too low, and that of an oxide of Al and Ti 1.5 eV too high. So a change in the barrier for electrons between insulators was no better than predicting none. Where our DFT code holds a lanthanide's 4f shell in the core, it uses pslibrary's PAW files with an added f projector. That projector was set by agreement with VASP, so a repeat in VASP isn't wholly independent.", "caveats": ["The learned potential treated Pr as La. DFT has Pr with its 4f shell in the core, so the edges leave out any 4f levels.", "By our own rule, a cell is partly crystallised if its cations' strongest Bragg peak is over half a perfect crystal's. Glassy ones have 0.15 to 0.4 of it, and some lie between.", "The hybrid's gaps of these glasses can miss those of real films by about 2 eV either way. Silica's is 9.9 eV against a measured 8.9 (Afanas'ev and Stesmans, 2000), and MgO's barriers on GaN are 2.3 eV for holes and 0.1 for electrons, against a measured 1.2 and 2.8 (Supardan and colleagues, 2019)."], "against_photoemission": "This very pair wasn't compared. In the check's Al₂O₃ on GaN, the insulator's conduction edge over the channel's valence edge is 0.13 eV above the median of 3 series of measurements (whose values span 0.8 eV), and the barrier for holes is within 0.1 eV of the median of 2 series of measurements (whose values span 0.8 eV). In the check's Al₀.₆₄Ti₀.₃₆O₁.₆₈ on GaN, the insulator's conduction edge over the channel's valence edge is 1.55 eV above one group's measured value, and the barrier for holes is 0.66 eV above one group's measured value. This design may miss by another amount.", "quench_ps": 13.8, "partly_crystallised": false, "strongest_bragg_peak_of_the_cations": 0.27, "barriers_ev": {"electrons": 2.2, "holes": 0.618}, "r2scan_gap_at_one_k_point_ev": 2.189, "largest_force_left_ev_angstrom": 0.083, "structure_from_learned_potential": {"lattice_angstrom": [[9.567, 5.524, 0.0], [-9.567, 5.524, 0.0], [0.0, 0.0, 47.259]], "sites_fractional": [["Ga", 0.9984, 0.5005, 0.5955], ["Ga", 0.1746, 0.8371, 0.5972], ["Ga", 0.0064, 0.0034, 0.5976], ["Ga", 0.1673, 0.3356, 0.5908], ["Ga", 0.3362, 0.671, 0.5904], ["Ga", 0.3373, 0.1707, 0.5943], ["Ga", 0.5033, 0.5062, 0.5895], ["Ga", 0.6717, 0.836, 0.5919], ["Ga", 0.5043, 0.0032, 0.5937], ["Ga", 0.6725, 0.341, 0.5932], ["Ga", 0.8348, 0.6682, 0.5928], ["Ga", 0.8359, 0.1696, 0.5911], ["N", 0.1655, 0.6678, 0.5814], ["N", 0.3372, 0.0034, 0.5812], ["N", 0.1696, 0.168, 0.581], ["N", 0.3348, 0.5038, 0.5783], ["N", 0.5041, 0.8378, 0.5792], ["N", 0.5029, 0.3365, 0.5796], ["N", 0.6703, 0.6708, 0.5787], ["N", 0.8416, 0.0036, 0.58], ["N", 0.667, 0.1709, 0.5802], ["N", 0.8376, 0.5034, 0.5793], ["N", 0.0075, 0.8372, 0.5823], ["N", 0.0009, 0.3378, 0.5795], ["Ga", 0.165, 0.6669, 0.5393], ["Ga", 0.3334, 0.9999, 0.5394], ["Ga", 0.1664, 0.1655, 0.5391], ["Ga", 0.3333, 0.5004, 0.5374], ["Ga", 0.501, 0.8345, 0.538], ["Ga", 0.5001, 0.3327, 0.5383], ["Ga", 0.6679, 0.6677, 0.5377], ["Ga", 0.8356, 0.0004, 0.5388], ["Ga", 0.6661, 0.1671, 0.5385], ["Ga", 0.8341, 0.5004, 0.5385], ["Ga", 0.002, 0.8348, 0.54], ["Ga", 0.9999, 0.3347, 0.5383], ["N", 0.0, 0.5, 0.5252], ["N", 0.1667, 0.8333, 0.5252], ["N", 0.0, 0.0, 0.5252], ["N", 0.1667, 0.3333, 0.5252], ["N", 0.3333, 0.6667, 0.5252], ["N", 0.3333, 0.1667, 0.5252], ["N", 0.5, 0.5, 0.5252], ["N", 0.6667, 0.8333, 0.5252], ["N", 0.5, 0.0, 0.5252], ["N", 0.6667, 0.3333, 0.5252], ["N", 0.8333, 0.6667, 0.5252], ["N", 0.8333, 0.1667, 0.5252], ["Ga", 0.0, 0.5, 0.4838], ["Ga", 0.1667, 0.8333, 0.4838], ["Ga", 0.0, 0.0, 0.4838], ["Ga", 0.1667, 0.3333, 0.4838], ["Ga", 0.3333, 0.6667, 0.4838], ["Ga", 0.3333, 0.1667, 0.4838], ["Ga", 0.5, 0.5, 0.4838], ["Ga", 0.6667, 0.8333, 0.4838], ["Ga", 0.5, 0.0, 0.4838], ["Ga", 0.6667, 0.3333, 0.4838], ["Ga", 0.8333, 0.6667, 0.4838], ["Ga", 0.8333, 0.1667, 0.4838], ["N", 0.1667, 0.6667, 0.4702], ["N", 0.3333, 1.0, 0.4702], ["N", 0.1667, 0.1667, 0.4702], ["N", 0.3333, 0.5, 0.4702], ["N", 0.5, 0.8333, 0.4702], ["N", 0.5, 0.3333, 0.4702], ["N", 0.6667, 0.6667, 0.4702], ["N", 0.8333, 1.0, 0.4702], ["N", 0.6667, 0.1667, 0.4702], ["N", 0.8333, 0.5, 0.4702], ["N", 0.0, 0.8333, 0.4702], ["N", 1.0, 0.3333, 0.4702], ["Ga", 0.1667, 0.6667, 0.4288], ["Ga", 0.3333, 1.0, 0.4288], ["Ga", 0.1667, 0.1667, 0.4288], ["Ga", 0.3333, 0.5, 0.4288], ["Ga", 0.5, 0.8333, 0.4288], ["Ga", 0.5, 0.3333, 0.4288], ["Ga", 0.6667, 0.6667, 0.4288], ["Ga", 0.8333, 1.0, 0.4288], ["Ga", 0.6667, 0.1667, 0.4288], ["Ga", 0.8333, 0.5, 0.4288], ["Ga", 0.0, 0.8333, 0.4288], ["Ga", 1.0, 0.3333, 0.4288], ["N", 0.0, 0.5, 0.4153], ["N", 0.1667, 0.8333, 0.4153], ["N", 0.0, 0.0, 0.4153], ["N", 0.1667, 0.3333, 0.4153], ["N", 0.3333, 0.6667, 0.4153], ["N", 0.3333, 0.1667, 0.4153], ["N", 0.5, 0.5, 0.4153], ["N", 0.6667, 0.8333, 0.4153], ["N", 0.5, 0.0, 0.4153], ["N", 0.6667, 0.3333, 0.4153], ["N", 0.8333, 0.6667, 0.4153], ["N", 0.8333, 0.1667, 0.4153], ["Ga", 0.0, 0.5, 0.3739], ["Ga", 0.1667, 0.8333, 0.3739], ["Ga", 0.0, 0.0, 0.3739], ["Ga", 0.1667, 0.3333, 0.3739], ["Ga", 0.3333, 0.6667, 0.3739], ["Ga", 0.3333, 0.1667, 0.3739], ["Ga", 0.5, 0.5, 0.3739], ["Ga", 0.6667, 0.8333, 0.3739], ["Ga", 0.5, 0.0, 0.3739], ["Ga", 0.6667, 0.3333, 0.3739], ["Ga", 0.8333, 0.6667, 0.3739], ["Ga", 0.8333, 0.1667, 0.3739], ["N", 0.1667, 0.6667, 0.3603], ["N", 0.3333, 1.0, 0.3603], ["N", 0.1667, 0.1667, 0.3603], ["N", 0.3333, 0.5, 0.3603], ["N", 0.5, 0.8333, 0.3603], ["N", 0.5, 0.3333, 0.3603], ["N", 0.6667, 0.6667, 0.3603], ["N", 0.8333, 1.0, 0.3603], ["N", 0.6667, 0.1667, 0.3603], ["N", 0.8333, 0.5, 0.3603], ["N", 0.0, 0.8333, 0.3603], ["N", 1.0, 0.3333, 0.3603], ["H", 0.3333, 1.0, 0.3387], ["H", 0.1667, 0.1667, 0.3387], ["H", 0.3333, 0.5, 0.3387], ["H", 0.5, 0.8333, 0.3387], ["H", 0.6667, 0.6667, 0.3387], ["H", 0.6667, 0.1667, 0.3387], ["H", 0.8333, 0.5, 0.3387], ["H", 0.0, 0.8333, 0.3387], ["H", 1.0, 0.3333, 0.3387], ["Ga", 0.9996, 0.5006, 0.0038], ["Ga", 0.1655, 0.8323, 0.0042], ["Ga", 0.0092, 0.0025, 0.9958], ["Ga", 0.165, 0.3341, 0.0004], ["Ga", 0.3328, 0.6672, 0.0022], ["Ga", 0.3363, 0.1677, 0.0025], ["Ga", 0.5012, 0.5044, 0.9987], ["Ga", 0.6649, 0.833, 0.0001], ["Ga", 0.4975, 0.9978, 0.9985], ["Ga", 0.6676, 0.3344, 0.0084], ["Ga", 0.833, 0.6714, 0.9996], ["Ga", 0.8296, 0.1682, 0.998], ["N", 0.1676, 0.6671, 0.0161], ["N", 0.3355, 0.9998, 0.0146], ["N", 0.1682, 0.1681, 0.0136], ["N", 0.3341, 0.5004, 0.0135], ["N", 0.5008, 0.8357, 0.0141], ["N", 0.5013, 0.3381, 0.0139], ["N", 0.6643, 0.6677, 0.0142], ["N", 0.8377, 0.0019, 0.0102], ["N", 0.6618, 0.1639, 0.014], ["N", 0.8321, 0.5036, 0.0146], ["N", 0.9995, 0.8361, 0.0139], ["N", 0.9964, 0.3307, 0.0142], ["Ga", 0.1676, 0.667, 0.0565], ["Ga", 0.3347, 0.0001, 0.0556], ["Ga", 0.1655, 0.166, 0.0547], ["Ga", 0.3336, 0.4998, 0.0549], ["Ga", 0.5005, 0.8339, 0.0551], ["Ga", 0.4985, 0.3346, 0.056], ["Ga", 0.666, 0.6668, 0.0549], ["Ga", 0.8349, 0.0003, 0.0534], ["Ga", 0.6661, 0.1638, 0.0557], ["Ga", 0.8348, 0.5027, 0.0563], ["Ga", 0.9993, 0.8346, 0.055], ["Ga", 0.9995, 0.332, 0.0552], ["N", 0.0, 0.5, 0.0685], ["N", 0.1667, 0.8333, 0.0685], ["N", 0.0, 0.0, 0.0685], ["N", 0.1667, 0.3333, 0.0685], ["N", 0.3333, 0.6667, 0.0685], ["N", 0.3333, 0.1667, 0.0685], ["N", 0.5, 0.5, 0.0685], ["N", 0.6667, 0.8333, 0.0685], ["N", 0.5, 0.0, 0.0685], ["N", 0.6667, 0.3333, 0.0685], ["N", 0.8333, 0.6667, 0.0685], ["N", 0.8333, 0.1667, 0.0685], ["Ga", 0.0, 0.5, 0.1099], ["Ga", 0.1667, 0.8333, 0.1099], ["Ga", 0.0, 0.0, 0.1099], ["Ga", 0.1667, 0.3333, 0.1099], ["Ga", 0.3333, 0.6667, 0.1099], ["Ga", 0.3333, 0.1667, 0.1099], ["Ga", 0.5, 0.5, 0.1099], ["Ga", 0.6667, 0.8333, 0.1099], ["Ga", 0.5, 0.0, 0.1099], ["Ga", 0.6667, 0.3333, 0.1099], ["Ga", 0.8333, 0.6667, 0.1099], ["Ga", 0.8333, 0.1667, 0.1099], ["N", 0.1667, 0.6667, 0.1235], ["N", 0.3333, 1.0, 0.1235], ["N", 0.1667, 0.1667, 0.1235], ["N", 0.3333, 0.5, 0.1235], ["N", 0.5, 0.8333, 0.1235], ["N", 0.5, 0.3333, 0.1235], ["N", 0.6667, 0.6667, 0.1235], ["N", 0.8333, 1.0, 0.1235], ["N", 0.6667, 0.1667, 0.1235], ["N", 0.8333, 0.5, 0.1235], ["N", 0.0, 0.8333, 0.1235], ["N", 1.0, 0.3333, 0.1235], ["Ga", 0.1667, 0.6667, 0.1649], ["Ga", 0.3333, 1.0, 0.1649], ["Ga", 0.1667, 0.1667, 0.1649], ["Ga", 0.3333, 0.5, 0.1649], ["Ga", 0.5, 0.8333, 0.1649], ["Ga", 0.5, 0.3333, 0.1649], ["Ga", 0.6667, 0.6667, 0.1649], ["Ga", 0.8333, 1.0, 0.1649], ["Ga", 0.6667, 0.1667, 0.1649], ["Ga", 0.8333, 0.5, 0.1649], ["Ga", 0.0, 0.8333, 0.1649], ["Ga", 1.0, 0.3333, 0.1649], ["N", 0.0, 0.5, 0.1784], ["N", 0.1667, 0.8333, 0.1784], ["N", 0.0, 0.0, 0.1784], ["N", 0.1667, 0.3333, 0.1784], ["N", 0.3333, 0.6667, 0.1784], ["N", 0.3333, 0.1667, 0.1784], ["N", 0.5, 0.5, 0.1784], ["N", 0.6667, 0.8333, 0.1784], ["N", 0.5, 0.0, 0.1784], ["N", 0.6667, 0.3333, 0.1784], ["N", 0.8333, 0.6667, 0.1784], ["N", 0.8333, 0.1667, 0.1784], ["Ga", 0.0, 0.5, 0.2198], ["Ga", 0.1667, 0.8333, 0.2198], ["Ga", 0.0, 0.0, 0.2198], ["Ga", 0.1667, 0.3333, 0.2198], ["Ga", 0.3333, 0.6667, 0.2198], ["Ga", 0.3333, 0.1667, 0.2198], ["Ga", 0.5, 0.5, 0.2198], ["Ga", 0.6667, 0.8333, 0.2198], ["Ga", 0.5, 0.0, 0.2198], ["Ga", 0.6667, 0.3333, 0.2198], ["Ga", 0.8333, 0.6667, 0.2198], ["Ga", 0.8333, 0.1667, 0.2198], ["N", 0.1667, 0.6667, 0.2334], ["N", 0.3333, 1.0, 0.2334], ["N", 0.1667, 0.1667, 0.2334], ["N", 0.3333, 0.5, 0.2334], ["N", 0.5, 0.8333, 0.2334], ["N", 0.5, 0.3333, 0.2334], ["N", 0.6667, 0.6667, 0.2334], ["N", 0.8333, 1.0, 0.2334], ["N", 0.6667, 0.1667, 0.2334], ["N", 0.8333, 0.5, 0.2334], ["N", 0.0, 0.8333, 0.2334], ["N", 1.0, 0.3333, 0.2334], ["H", 0.3333, 1.0, 0.255], ["H", 0.1667, 0.1667, 0.255], ["H", 0.3333, 0.5, 0.255], ["H", 0.5, 0.8333, 0.255], ["H", 0.6667, 0.6667, 0.255], ["H", 0.6667, 0.1667, 0.255], ["H", 0.8333, 0.5, 0.255], ["H", 0.0, 0.8333, 0.255], ["H", 1.0, 0.3333, 0.255], ["Al", 0.2372, 0.8741, 0.7442], ["O", 0.9113, 0.5809, 0.7319], ["Pr", 0.247, 0.9815, 0.8104], ["Pr", 0.2705, 0.2379, 0.755], ["O", 0.0058, 0.2111, 0.8228], ["O", 0.9705, 0.364, 0.7786], ["Al", 0.5096, 0.3615, 0.6418], ["Al", 0.8025, 0.2557, 0.8807], ["Al", 0.8872, 0.2177, 0.7545], ["O", 0.2601, 0.3809, 0.7889], ["O", 0.2792, 0.4763, 0.899], ["O", 0.7018, 0.7158, 0.9118], ["O", 0.2328, 0.8532, 0.6354], ["O", 0.8589, 0.8002, 0.7172], ["Pr", 0.6199, 0.5993, 0.7445], ["O", 0.6209, 0.7982, 0.9609], ["Pr", 0.9397, 0.5666, 0.7821], ["O", 0.0182, 0.1706, 0.7542], ["O", 0.525, 0.6098, 0.7892], ["O", 0.5133, 0.5081, 0.9593], ["O", 0.3495, 0.6691, 0.6307], ["O", 0.9626, 0.4804, 0.6348], ["O", 0.1754, 0.371, 0.6291], ["O", 0.8225, 0.3683, 0.8533], ["O", 0.1318, 0.6164, 0.9171], ["O", 0.421, 0.9731, 0.7503], ["Pr", 0.5953, 0.2117, 0.768], ["O", 0.382, 0.4586, 0.7288], ["Al", 0.4821, 0.8208, 0.9464], ["O", 0.3048, 0.4776, 0.6771], ["O", 0.021, 0.0016, 0.6369], ["Pr", 0.3091, 0.3036, 0.9327], ["O", 0.6269, 0.1176, 0.8836], ["Pr", 0.7268, 0.7145, 0.8208], ["O", 0.0556, 0.4674, 0.6983], ["Pr", 0.5662, 0.1898, 0.9253], ["Al", 0.2121, 0.9935, 0.9499], ["O", 0.6697, 0.3784, 0.632], ["Al", 0.97, 0.7296, 0.71], ["O", 0.8341, 0.9379, 0.8552], ["Pr", 0.8964, 0.943, 0.9], ["O", 0.7665, 0.9269, 0.7996], ["O", 0.2524, 0.6972, 0.8667], ["Al", 0.6902, 0.003, 0.6437], ["O", 0.5044, 0.9813, 0.9593], ["Al", 0.2023, 0.6611, 0.8314], ["O", 0.1946, 0.7035, 0.7546], ["O", 0.7529, 0.0116, 0.678], ["O", 0.5824, 0.364, 0.7332], ["Al", 0.5994, 0.3165, 0.6983], ["O", 0.3216, 0.6913, 0.9632], ["O", 0.6847, 0.8511, 0.6307], ["Al", 0.8969, 0.443, 0.7111], ["Al", 0.9091, 0.0271, 0.8231], ["Al", 0.6647, 0.6681, 0.9474], ["O", 0.3189, 0.0219, 0.8581], ["Al", 0.386, 0.5155, 0.8151], ["O", 0.3329, 0.8102, 0.8144], ["Pr", 0.9976, 0.3107, 0.6611], ["O", 0.0685, 0.0176, 0.9579], ["O", 0.3884, 0.4002, 0.8423], ["O", 0.3567, 0.1548, 0.964], ["O", 0.7115, 0.4047, 0.7973], ["O", 0.8149, 0.6961, 0.7775], ["Al", 0.1587, 0.6757, 0.9517], ["Al", 0.3653, 0.8201, 0.6475], ["Al", 0.3578, 0.3755, 0.6957], ["O", 0.1987, 0.5023, 0.8236], ["O", 0.8175, 0.2829, 0.7289], ["Pr", 0.155, 0.2993, 0.8625], ["O", 0.1634, 0.339, 0.962], ["Pr", 0.2853, 0.6214, 0.7178], ["O", 0.1732, 0.8317, 0.9643], ["O", 0.9372, 0.2192, 0.8898], ["O", 0.8158, 0.6894, 0.9625], ["Pr", 0.5917, 0.9908, 0.7115], ["O", 0.7149, 0.07, 0.7595], ["O", 0.397, 0.1975, 0.7904], ["O", 0.2941, 0.0181, 0.9174], ["O", 0.3853, 0.8167, 0.6841], ["O", 0.3695, 0.1959, 0.6334], ["O", 0.5107, 0.3897, 0.6787], ["Pr", 0.53, 0.5582, 0.881], ["O", 0.2485, 0.1975, 0.7015], ["Pr", 0.5318, 0.8635, 0.7826], ["O", 0.8025, 0.3598, 0.9103], ["Pr", 0.9311, 0.5963, 0.875], ["O", 0.8062, 0.1963, 0.9612], ["Al", 0.2806, 0.6399, 0.8988], ["O", 0.1612, 0.9612, 0.7624], ["O", 0.5525, 0.0807, 0.8175], ["Pr", 0.9326, 0.9311, 0.7609], ["Pr", 0.4812, 0.9191, 0.8562], ["O", 0.4961, 0.344, 0.9055], ["O", 0.4764, 0.4934, 0.6292], ["O", 0.0419, 0.6571, 0.8278], ["O", 0.4445, 0.7785, 0.9105], ["Al", 0.8401, 0.525, 0.6509], ["Al", 0.2034, 0.9993, 0.8856], ["O", 0.0323, 0.8485, 0.8864], ["Pr", 0.9853, 0.3503, 0.9349], ["O", 0.8197, 0.1625, 0.6299], ["Al", 0.3341, 0.5098, 0.6413], ["O", 0.5025, 0.1356, 0.6933], ["O", 0.1515, 0.8568, 0.711], ["O", 0.7197, 0.5614, 0.8569], ["O", 0.9299, 0.6712, 0.6757], ["O", 0.5013, 0.6798, 0.8401], ["O", 0.7725, 0.4014, 0.6832], ["O", 0.0146, 0.5326, 0.9662], ["O", 0.8126, 0.6514, 0.631], ["O", 0.5311, 0.7701, 0.737], ["Al", 0.0958, 0.3537, 0.7993], ["O", 0.0256, 0.9728, 0.8108], ["Pr", 0.2731, 0.0329, 0.6736], ["Pr", 0.5922, 0.3014, 0.8371], ["Pr", 0.8437, 0.8331, 0.6623], ["O", 0.1533, 0.1316, 0.8914], ["O", 0.5202, 0.9744, 0.6339]]}, "structure_after_r2scan": {"lattice_angstrom": [[9.567, 5.524, 0.0], [-9.567, 5.524, 0.0], [0.0, 0.0, 47.259]], "sites_fractional": [["Ga", 0.9955, 0.4965, 0.5955], ["Ga", 0.1726, 0.833, 0.5975], ["Ga", 0.0032, 0.9979, 0.5978], ["Ga", 0.1642, 0.331, 0.5908], ["Ga", 0.334, 0.6661, 0.5906], ["Ga", 0.3345, 0.1655, 0.5946], ["Ga", 0.5009, 0.5012, 0.5899], ["Ga", 0.6692, 0.8316, 0.5921], ["Ga", 0.5019, 0.9985, 0.5943], ["Ga", 0.6698, 0.3369, 0.5934], ["Ga", 0.8322, 0.6642, 0.5931], ["Ga", 0.8329, 0.1649, 0.5916], ["N", 0.1638, 0.6639, 0.5813], ["N", 0.3356, 0.9993, 0.5812], ["N", 0.1672, 0.1637, 0.581], ["N", 0.3326, 0.4995, 0.5782], ["N", 0.5017, 0.8337, 0.5792], ["N", 0.5002, 0.3322, 0.5795], ["N", 0.6675, 0.6665, 0.5787], ["N", 0.839, 0.9994, 0.58], ["N", 0.6643, 0.1667, 0.5804], ["N", 0.8348, 0.4995, 0.5793], ["N", 0.0054, 0.8326, 0.5821], ["N", 0.9977, 0.3334, 0.5795], ["Ga", 0.1648, 0.6665, 0.5395], ["Ga", 0.3333, 0.9995, 0.5396], ["Ga", 0.1662, 0.1648, 0.5394], ["Ga", 0.3331, 0.5, 0.5376], ["Ga", 0.5008, 0.8341, 0.5383], ["Ga", 0.4999, 0.3322, 0.5386], ["Ga", 0.6675, 0.6672, 0.538], ["Ga", 0.8354, 1.0, 0.539], ["Ga", 0.6656, 0.1666, 0.5389], ["Ga", 0.8338, 0.5, 0.5387], ["Ga", 0.0016, 0.8341, 0.5403], ["Ga", 0.9993, 0.3342, 0.5385], ["N", 0.0, 0.5, 0.5252], ["N", 0.1667, 0.8333, 0.5252], ["N", 0.0, 0.0, 0.5252], ["N", 0.1667, 0.3333, 0.5252], ["N", 0.3333, 0.6667, 0.5252], ["N", 0.3333, 0.1667, 0.5252], ["N", 0.5, 0.5, 0.5252], ["N", 0.6667, 0.8333, 0.5252], ["N", 0.5, 0.0, 0.5252], ["N", 0.6667, 0.3333, 0.5252], ["N", 0.8333, 0.6667, 0.5252], ["N", 0.8333, 0.1667, 0.5252], ["Ga", 0.0, 0.5, 0.4838], ["Ga", 0.1667, 0.8333, 0.4838], ["Ga", 0.0, 0.0, 0.4838], ["Ga", 0.1667, 0.3333, 0.4838], ["Ga", 0.3333, 0.6667, 0.4838], ["Ga", 0.3333, 0.1667, 0.4838], ["Ga", 0.5, 0.5, 0.4838], ["Ga", 0.6667, 0.8333, 0.4838], ["Ga", 0.5, 0.0, 0.4838], ["Ga", 0.6667, 0.3333, 0.4838], ["Ga", 0.8333, 0.6667, 0.4838], ["Ga", 0.8333, 0.1667, 0.4838], ["N", 0.1667, 0.6667, 0.4702], ["N", 0.3333, 1.0, 0.4702], ["N", 0.1667, 0.1667, 0.4702], ["N", 0.3333, 0.5, 0.4702], ["N", 0.5, 0.8333, 0.4702], ["N", 0.5, 0.3333, 0.4702], ["N", 0.6667, 0.6667, 0.4702], ["N", 0.8333, 1.0, 0.4702], ["N", 0.6667, 0.1667, 0.4702], ["N", 0.8333, 0.5, 0.4702], ["N", 0.0, 0.8333, 0.4702], ["N", 1.0, 0.3333, 0.4702], ["Ga", 0.1667, 0.6667, 0.4288], ["Ga", 0.3333, 1.0, 0.4288], ["Ga", 0.1667, 0.1667, 0.4288], ["Ga", 0.3333, 0.5, 0.4288], ["Ga", 0.5, 0.8333, 0.4288], ["Ga", 0.5, 0.3333, 0.4288], ["Ga", 0.6667, 0.6667, 0.4288], ["Ga", 0.8333, 1.0, 0.4288], ["Ga", 0.6667, 0.1667, 0.4288], ["Ga", 0.8333, 0.5, 0.4288], ["Ga", 0.0, 0.8333, 0.4288], ["Ga", 1.0, 0.3333, 0.4288], ["N", 0.0, 0.5, 0.4153], ["N", 0.1667, 0.8333, 0.4153], ["N", 0.0, 0.0, 0.4153], ["N", 0.1667, 0.3333, 0.4153], ["N", 0.3333, 0.6667, 0.4153], ["N", 0.3333, 0.1667, 0.4153], ["N", 0.5, 0.5, 0.4153], ["N", 0.6667, 0.8333, 0.4153], ["N", 0.5, 0.0, 0.4153], ["N", 0.6667, 0.3333, 0.4153], ["N", 0.8333, 0.6667, 0.4153], ["N", 0.8333, 0.1667, 0.4153], ["Ga", 0.0, 0.5, 0.3739], ["Ga", 0.1667, 0.8333, 0.3739], ["Ga", 0.0, 0.0, 0.3739], ["Ga", 0.1667, 0.3333, 0.3739], ["Ga", 0.3333, 0.6667, 0.3739], ["Ga", 0.3333, 0.1667, 0.3739], ["Ga", 0.5, 0.5, 0.3739], ["Ga", 0.6667, 0.8333, 0.3739], ["Ga", 0.5, 0.0, 0.3739], ["Ga", 0.6667, 0.3333, 0.3739], ["Ga", 0.8333, 0.6667, 0.3739], ["Ga", 0.8333, 0.1667, 0.3739], ["N", 0.1667, 0.6667, 0.3603], ["N", 0.3333, 1.0, 0.3603], ["N", 0.1667, 0.1667, 0.3603], ["N", 0.3333, 0.5, 0.3603], ["N", 0.5, 0.8333, 0.3603], ["N", 0.5, 0.3333, 0.3603], ["N", 0.6667, 0.6667, 0.3603], ["N", 0.8333, 1.0, 0.3603], ["N", 0.6667, 0.1667, 0.3603], ["N", 0.8333, 0.5, 0.3603], ["N", 0.0, 0.8333, 0.3603], ["N", 1.0, 0.3333, 0.3603], ["H", 0.3333, 1.0, 0.3387], ["H", 0.1667, 0.1667, 0.3387], ["H", 0.3333, 0.5, 0.3387], ["H", 0.5, 0.8333, 0.3387], ["H", 0.6667, 0.6667, 0.3387], ["H", 0.6667, 0.1667, 0.3387], ["H", 0.8333, 0.5, 0.3387], ["H", 0.0, 0.8333, 0.3387], ["H", 1.0, 0.3333, 0.3387], ["Ga", 0.9988, 0.4997, 0.0033], ["Ga", 0.1647, 0.8307, 0.0035], ["Ga", 0.0099, 0.0024, 0.9952], ["Ga", 0.1636, 0.3332, 0.9994], ["Ga", 0.3323, 0.6668, 0.0017], ["Ga", 0.3362, 0.1678, 0.0018], ["Ga", 0.5001, 0.5038, 0.998], ["Ga", 0.6643, 0.8329, 0.9995], ["Ga", 0.4973, 0.9974, 0.9978], ["Ga", 0.6676, 0.3339, 0.0073], ["Ga", 0.8318, 0.6707, 0.9992], ["Ga", 0.8284, 0.1698, 0.9973], ["N", 0.1674, 0.6667, 0.0158], ["N", 0.3346, 0.9992, 0.0141], ["N", 0.1682, 0.1679, 0.0133], ["N", 0.333, 0.4997, 0.0131], ["N", 0.5004, 0.8354, 0.0138], ["N", 0.5013, 0.3381, 0.0136], ["N", 0.6633, 0.6675, 0.014], ["N", 0.8376, 0.0025, 0.0096], ["N", 0.6605, 0.1629, 0.014], ["N", 0.8319, 0.5034, 0.0143], ["N", 0.9992, 0.8354, 0.0135], ["N", 0.9962, 0.3305, 0.0141], ["Ga", 0.1676, 0.6671, 0.0562], ["Ga", 0.3346, 0.9999, 0.0551], ["Ga", 0.1655, 0.1662, 0.0543], ["Ga", 0.3333, 0.4996, 0.0544], ["Ga", 0.5005, 0.8339, 0.0548], ["Ga", 0.4986, 0.3346, 0.0556], ["Ga", 0.6657, 0.6667, 0.0546], ["Ga", 0.835, 0.0004, 0.0529], ["Ga", 0.6659, 0.1638, 0.0554], ["Ga", 0.8345, 0.5026, 0.0559], ["Ga", 0.9992, 0.8345, 0.0546], ["Ga", 0.9996, 0.3319, 0.0548], ["N", 0.0, 0.5, 0.0685], ["N", 0.1667, 0.8333, 0.0685], ["N", 0.0, 0.0, 0.0685], ["N", 0.1667, 0.3333, 0.0685], ["N", 0.3333, 0.6667, 0.0685], ["N", 0.3333, 0.1667, 0.0685], ["N", 0.5, 0.5, 0.0685], ["N", 0.6667, 0.8333, 0.0685], ["N", 0.5, 0.0, 0.0685], ["N", 0.6667, 0.3333, 0.0685], ["N", 0.8333, 0.6667, 0.0685], ["N", 0.8333, 0.1667, 0.0685], ["Ga", 0.0, 0.5, 0.1099], ["Ga", 0.1667, 0.8333, 0.1099], ["Ga", 0.0, 0.0, 0.1099], ["Ga", 0.1667, 0.3333, 0.1099], ["Ga", 0.3333, 0.6667, 0.1099], ["Ga", 0.3333, 0.1667, 0.1099], ["Ga", 0.5, 0.5, 0.1099], ["Ga", 0.6667, 0.8333, 0.1099], ["Ga", 0.5, 0.0, 0.1099], ["Ga", 0.6667, 0.3333, 0.1099], ["Ga", 0.8333, 0.6667, 0.1099], ["Ga", 0.8333, 0.1667, 0.1099], ["N", 0.1667, 0.6667, 0.1235], ["N", 0.3333, 1.0, 0.1235], ["N", 0.1667, 0.1667, 0.1235], ["N", 0.3333, 0.5, 0.1235], ["N", 0.5, 0.8333, 0.1235], ["N", 0.5, 0.3333, 0.1235], ["N", 0.6667, 0.6667, 0.1235], ["N", 0.8333, 1.0, 0.1235], ["N", 0.6667, 0.1667, 0.1235], ["N", 0.8333, 0.5, 0.1235], ["N", 0.0, 0.8333, 0.1235], ["N", 1.0, 0.3333, 0.1235], ["Ga", 0.1667, 0.6667, 0.1649], ["Ga", 0.3333, 1.0, 0.1649], ["Ga", 0.1667, 0.1667, 0.1649], ["Ga", 0.3333, 0.5, 0.1649], ["Ga", 0.5, 0.8333, 0.1649], ["Ga", 0.5, 0.3333, 0.1649], ["Ga", 0.6667, 0.6667, 0.1649], ["Ga", 0.8333, 1.0, 0.1649], ["Ga", 0.6667, 0.1667, 0.1649], ["Ga", 0.8333, 0.5, 0.1649], ["Ga", 0.0, 0.8333, 0.1649], ["Ga", 1.0, 0.3333, 0.1649], ["N", 0.0, 0.5, 0.1784], ["N", 0.1667, 0.8333, 0.1784], ["N", 0.0, 0.0, 0.1784], ["N", 0.1667, 0.3333, 0.1784], ["N", 0.3333, 0.6667, 0.1784], ["N", 0.3333, 0.1667, 0.1784], ["N", 0.5, 0.5, 0.1784], ["N", 0.6667, 0.8333, 0.1784], ["N", 0.5, 0.0, 0.1784], ["N", 0.6667, 0.3333, 0.1784], ["N", 0.8333, 0.6667, 0.1784], ["N", 0.8333, 0.1667, 0.1784], ["Ga", 0.0, 0.5, 0.2198], ["Ga", 0.1667, 0.8333, 0.2198], ["Ga", 0.0, 0.0, 0.2198], ["Ga", 0.1667, 0.3333, 0.2198], ["Ga", 0.3333, 0.6667, 0.2198], ["Ga", 0.3333, 0.1667, 0.2198], ["Ga", 0.5, 0.5, 0.2198], ["Ga", 0.6667, 0.8333, 0.2198], ["Ga", 0.5, 0.0, 0.2198], ["Ga", 0.6667, 0.3333, 0.2198], ["Ga", 0.8333, 0.6667, 0.2198], ["Ga", 0.8333, 0.1667, 0.2198], ["N", 0.1667, 0.6667, 0.2334], ["N", 0.3333, 1.0, 0.2334], ["N", 0.1667, 0.1667, 0.2334], ["N", 0.3333, 0.5, 0.2334], ["N", 0.5, 0.8333, 0.2334], ["N", 0.5, 0.3333, 0.2334], ["N", 0.6667, 0.6667, 0.2334], ["N", 0.8333, 1.0, 0.2334], ["N", 0.6667, 0.1667, 0.2334], ["N", 0.8333, 0.5, 0.2334], ["N", 0.0, 0.8333, 0.2334], ["N", 1.0, 0.3333, 0.2334], ["H", 0.3333, 1.0, 0.255], ["H", 0.1667, 0.1667, 0.255], ["H", 0.3333, 0.5, 0.255], ["H", 0.5, 0.8333, 0.255], ["H", 0.6667, 0.6667, 0.255], ["H", 0.6667, 0.1667, 0.255], ["H", 0.8333, 0.5, 0.255], ["H", 0.0, 0.8333, 0.255], ["H", 1.0, 0.3333, 0.255], ["Al", 0.2272, 0.8532, 0.7438], ["O", 0.9048, 0.569, 0.7316], ["Pr", 0.2447, 0.9705, 0.8091], ["Pr", 0.2519, 0.2235, 0.755], ["O", 0.9985, 0.2004, 0.8236], ["O", 0.9592, 0.3478, 0.7785], ["Al", 0.5039, 0.3509, 0.6424], ["Al", 0.8022, 0.2478, 0.8801], ["Al", 0.8737, 0.2009, 0.7548], ["O", 0.2484, 0.3715, 0.7886], ["O", 0.2773, 0.4684, 0.8983], ["O", 0.6967, 0.7154, 0.9114], ["O", 0.2318, 0.8463, 0.6352], ["O", 0.8501, 0.7867, 0.7168], ["Pr", 0.6102, 0.5856, 0.7452], ["O", 0.6186, 0.7975, 0.9605], ["Pr", 0.9274, 0.551, 0.7819], ["O", 0.002, 0.1508, 0.7523], ["O", 0.5128, 0.6035, 0.789], ["O", 0.5087, 0.5062, 0.9587], ["O", 0.3454, 0.6596, 0.6307], ["O", 0.9566, 0.4736, 0.6343], ["O", 0.1692, 0.3633, 0.6289], ["O", 0.8258, 0.357, 0.8518], ["O", 0.1285, 0.6055, 0.9166], ["O", 0.4106, 0.954, 0.7497], ["Pr", 0.582, 0.1964, 0.7675], ["O", 0.3692, 0.4426, 0.7292], ["Al", 0.4797, 0.8193, 0.9457], ["O", 0.2988, 0.4641, 0.6772], ["O", 0.0151, 0.9896, 0.6365], ["Pr", 0.3012, 0.293, 0.9313], ["O", 0.6225, 0.1161, 0.8825], ["Pr", 0.7131, 0.7036, 0.8205], ["O", 0.0472, 0.452, 0.6992], ["Pr", 0.5691, 0.1912, 0.9244], ["Al", 0.2147, 0.9914, 0.9494], ["O", 0.6646, 0.3707, 0.6321], ["Al", 0.9627, 0.717, 0.7099], ["O", 0.8262, 0.9234, 0.8539], ["Pr", 0.8955, 0.9355, 0.8984], ["O", 0.7665, 0.9173, 0.7982], ["O", 0.2445, 0.6885, 0.8663], ["Al", 0.6868, 0.9936, 0.6445], ["O", 0.5031, 0.9805, 0.9587], ["Al", 0.197, 0.6508, 0.8308], ["O", 0.1858, 0.6825, 0.7535], ["O", 0.7482, 0.9987, 0.6785], ["O", 0.5761, 0.3545, 0.733], ["Al", 0.5951, 0.3055, 0.6987], ["O", 0.3203, 0.6891, 0.9627], ["O", 0.6825, 0.8432, 0.6307], ["Al", 0.8889, 0.4283, 0.7119], ["Al", 0.9066, 0.0163, 0.8225], ["Al", 0.6609, 0.6665, 0.9469], ["O", 0.3132, 0.0075, 0.8578], ["Al", 0.3768, 0.5041, 0.8151], ["O", 0.3277, 0.7976, 0.8135], ["Pr", 0.9922, 0.3074, 0.661], ["O", 0.0708, 0.0153, 0.9574], ["O", 0.3837, 0.388, 0.8417], ["O", 0.3571, 0.1555, 0.9633], ["O", 0.7021, 0.3887, 0.7966], ["O", 0.8024, 0.6782, 0.7776], ["Al", 0.1571, 0.6716, 0.9508], ["Al", 0.3616, 0.8102, 0.6478], ["Al", 0.3509, 0.3617, 0.6963], ["O", 0.1905, 0.4896, 0.8245], ["O", 0.8026, 0.2676, 0.7293], ["Pr", 0.1539, 0.2914, 0.8618], ["O", 0.1562, 0.3327, 0.9611], ["Pr", 0.2816, 0.6082, 0.7179], ["O", 0.173, 0.8285, 0.9636], ["O", 0.9331, 0.2076, 0.8908], ["O", 0.811, 0.6855, 0.9622], ["Pr", 0.5849, 0.9753, 0.7123], ["O", 0.6998, 0.0551, 0.7592], ["O", 0.3828, 0.182, 0.7879], ["O", 0.2973, 0.0173, 0.917], ["O", 0.3808, 0.8039, 0.6842], ["O", 0.3651, 0.1855, 0.6335], ["O", 0.5051, 0.3786, 0.6791], ["Pr", 0.5283, 0.5474, 0.8807], ["O", 0.2427, 0.1835, 0.7014], ["Pr", 0.5237, 0.8487, 0.782], ["O", 0.8054, 0.3609, 0.9081], ["Pr", 0.9288, 0.5872, 0.8732], ["O", 0.8006, 0.2047, 0.9612], ["Al", 0.278, 0.632, 0.898], ["O", 0.1452, 0.9321, 0.7623], ["O", 0.5412, 0.0691, 0.8166], ["Pr", 0.9258, 0.9127, 0.7616], ["Pr", 0.4683, 0.911, 0.856], ["O", 0.4958, 0.3402, 0.9053], ["O", 0.4687, 0.4811, 0.6292], ["O", 0.0367, 0.6458, 0.8265], ["O", 0.4385, 0.7748, 0.9099], ["Al", 0.8339, 0.5168, 0.6512], ["Al", 0.2019, 0.9907, 0.8855], ["O", 0.0325, 0.8391, 0.8869], ["Pr", 0.9841, 0.3502, 0.9339], ["O", 0.8144, 0.1526, 0.6302], ["Al", 0.3281, 0.4995, 0.6418], ["O", 0.5004, 0.1246, 0.6931], ["O", 0.1457, 0.8425, 0.7101], ["O", 0.7173, 0.5542, 0.8564], ["O", 0.9226, 0.6625, 0.6753], ["O", 0.4926, 0.6665, 0.8406], ["O", 0.7682, 0.3915, 0.6831], ["O", 0.0139, 0.5301, 0.9658], ["O", 0.8047, 0.6424, 0.6308], ["O", 0.5258, 0.7555, 0.7361], ["Al", 0.0854, 0.3434, 0.8], ["O", 0.0285, 0.9695, 0.8108], ["Pr", 0.2732, 0.0221, 0.6748], ["Pr", 0.5942, 0.2903, 0.8374], ["Pr", 0.8391, 0.8241, 0.6628], ["O", 0.1535, 0.1247, 0.8911], ["O", 0.517, 0.9638, 0.6339]]}, "definitions": "The barrier for holes is the channel's valence edge less the insulator's, and that for electrons is the insulator's conduction edge less the channel's. By our own rule, the glass's valence edge passes over one filled level for every 20 anions, which in oxides usually puts it 0.2 to 0.7 eV under the highest, and with nitrogen can put it further. Its conduction edge passes over up to as many empty levels that are spread over fewer than ten atoms.", "run_times": ["r²SCAN and HSE06 on the channel's crystal in our DFT code (4 atoms): 11 s on 16 vCPUs (Intel Xeon).", "melt, quench and vibrations of the glass with PET-MAD, 6 runs (105 atoms): 2,364 to 2,852 s each on 4 vCPUs (AMD EPYC).", "r²SCAN relaxation of the glass in our DFT code, 6 runs (105 atoms): 169 to 544 s each on 16 vCPUs (AMD EPYC, Intel Xeon).", "levels of the glass in our DFT code, once with HSE06 and twice with dielectric-dependent PBE0, 6 runs (105 atoms): 219 to 388 s each on 16 vCPUs (AMD EPYC, Intel Xeon).", "melt and quench of the insulator on the channel with PET-MAD, 10 runs (287 atoms): 697 to 2,554 s each on 16 vCPUs (AMD EPYC, Intel Xeon).", "r²SCAN relaxation of the stack in our DFT code, 10 runs (377 atoms): 409 to 869 s each on 16 vCPUs (AMD EPYC)."]}